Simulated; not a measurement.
{"formula": "InAs", "space_group": "F-43m", "property": "point defect", "of": {"defect": "Nb on In's site"}, "method": {"name": "HSE06 supercell at one k-point, with the atoms relaxed from where r²SCAN+rVV10 left them after a search in PBEsol, and corrected for its size, with r²SCAN+rVV10's changes of energy in a larger supercell of 128 atoms", "program": "VASP 6.6.1, with our DFT code for the band gap and the permittivities, our DFT code for the step to the valence-band top, and pydefect 0.10.1 for the correction", "known_error": "Twelve levels of V to Ni in five semiconductors, none an oxide or halide, lay 0.2 eV too near the valence band on average and up to 0.75; those tests had no larger supercell, no relaxation in the hybrid and no 4d or 5d guest. This method failed a later check on impurities in Ge, which was that check's only host with a gap under 1 eV. It missed 9 of 19 measured levels, and we allowed at most a fifth. With each missed one put at a band edge, it was off by 31% of the gap on average, and a guess of mid-gap by 24%. That leaves out 11 more, which it hadn't settled or hadn't been run for. Any check of this hybrid's levels against measurement, here or in the notes, used r²SCAN's step from the supercell's highest filled level to the valence-band top. None was repeated with the hybrid's own step, which is used here. That step is calculated in our DFT code, and is taken to be the same in VASP."}, "notes": ["Charges from +2 to −4 were calculated, in a supercell of 54 atoms whose images lie 12.9 Å apart. There, at one mean-value k-point, away from Γ, VASP relaxed 26 defect structures with PBEsol, and then, with r²SCAN+rVV10, the best at each charge that the defect held. A relaxation stops, often at its first step in the second functional, once it is predicted to gain under 4 meV more in the first or 8 meV in the second, and that gain is counted. One that runs out of steps may have up to 50 meV left. The size correction (after Kumagai and Oba) uses a static permittivity of 14.9, from our DFT code's perturbation theory with r²SCAN. That functional gives this crystal a direct gap of only 0.15 eV, so the permittivity is a rough one, from a coarse k-mesh that avoids the points of high symmetry.", "Each charge's spin was chosen at a k-point that splits degenerate levels, and in PBEsol unless another came close there, so a higher one may be the true one. Only the nearest neighbours are listed, so longer bonds may be left out."], "caution": "Some of these results are doubtful; see the notes after them.", "values": {"host_band_gap_eV": 0.43, "stable_charges": [2, 1, 0], "transition_levels": [{"charges": "+2/+1", "above_valence_band_eV": 0.03, "below_conduction_band_eV": 0.39}, {"charges": "+1/0", "above_valence_band_eV": 0.35, "below_conduction_band_eV": 0.07}]}, "structure": {"cell": {"a": 6.082}, "sites": [["In", "4a", 0, 0, 0], ["As", "4c", 0.25, 0.25, 0.25]], "relaxed_in": "r²SCAN+rVV10", "starting_structure": "a measured one from the Crystallography Open Database"}, "ground_state": {"method": "r²SCAN+rVV10", "program": "our DFT code", "energy_above_hull_meV_per_atom": 0, "magnetic_order": "none"}, "notes_on_the_results": {"notes": ["VASP then relaxed the perfect cell and eight of the defect's structures in HSE06, on the same lattice but without dispersion forces. The perfect cell's atoms hardly moved. The valence-band top is the perfect cell's highest level, moved by HSE06's own step from its k-point to the true top, and the gap of 0.4 eV is HSE06's by our DFT code. The step from the perfect cell's highest filled level to the valence-band top is 0.16 eV, by two HSE06 runs in our DFT code on r²SCAN+rVV10's structures: the perfect supercell at its one k-point, and the crystal's own cell on a k-mesh. Having only one k-point shifts that level, usually downwards through the exact exchange, and counting the step from it cancels that error.", "With r²SCAN+rVV10, VASP also relaxed the states that are stable or nearly so in a larger supercell, of 128 atoms whose images lie 17.2 Å apart, and corrected them likewise. That changed their energies by −0.02 eV at +2, +0.01 eV at +1 and +0.02 eV at 0. HSE06 wasn't run in that cell, and its energies at those charges are given the same changes.", "As the Fermi level rises through the gap, the defect's charge goes from +2 to +1, then 0. (+2/+1) lies 0.03 eV above the valence-band top and 0.39 eV below the conduction-band bottom. (+1/0) lies 0.35 eV above the valence-band top and 0.07 eV below the conduction-band bottom. No negative state was found to be stable in the gap.", "Counting from the valence-band top, the study from r²SCAN+rVV10's energies, in the same gap, has (+2/+1) at 0.13 eV; (+1/0) at 0.39 eV.", "At a charge of +2, it has 4 As at 2.48 to 2.51 Å, where In had 4 As at 2.63 Å. At a charge of +1, with one unpaired electron and 81% of the atoms' spin on one Nb, it has 4 As at 2.55 Å, where In had 4 As at 2.63 Å. At a charge of 0, with two unpaired electrons and 83% of the atoms' spin on one Nb, it has 4 As at 2.57 Å, where In had 4 As at 2.63 Å.", "The defect's own relaxation in HSE06 gained 0.01 eV at +2, 0.00 eV at +1, 0.00 eV at 0, 0.01 eV at −1, 0.01 eV at −2, 0.01 eV at −3 and 0.01 eV at −4.", "Where Nb has a partly filled d or f shell, its levels are less sure, since its starting structures and spins come from semilocal functionals, and a hybrid too can misplace such a shell. That near the valence-band top, and at so high a charge, (+2/+1) may not lie in the gap at all, given the error of the correction for the cell's size.", "The functionals r²SCAN+rVV10, HSE06 and DD-RSH-CAM agree that this defect can turn positive (a donor level), and that it is stable at a charge of +2, +1 and 0. A level counts here however deep it is, and needn't dope the crystal. Of the levels that can be compared, (+2/+1) differs most: r²SCAN+rVV10, HSE06 and DD-RSH-CAM put it 30%, 7% and 11% of the way up their gaps, and differ by 23% of the gap. These results aren't independent: each hybrid starts from r²SCAN+rVV10's structures and spins and tries no other charge, and r²SCAN+rVV10 takes HSE06's band edges.", "The remaining notes are on the crystal's structure and ground state.", "In r²SCAN+rVV10, a gap as narrow as this crystal's is often half the real one, or less."]}, "run_times": {"this_property": ["Our DFT code, r²SCAN single point, 2 runs (2 atoms): 2 s (6×6×6 k-mesh) and 6 s (9×9×9 k-mesh) on 4 vCPUs (AMD EPYC 9R45).", "Our DFT code, r²SCAN single point with band energies, 4 runs (2 atoms, 7×7×7 k-mesh): from 3 s (bands at 2 k-points) to 5 s (bands at 4 k-points) on 4 vCPUs, summing to 16 s.", "Our DFT code, HSE06 single point with band energies, 2 runs (2 atoms, 7×7×7 k-mesh): 5 s (bands at 1 k-point) and 17 s (bands at 2 k-points) on 16 vCPUs (AMD EPYC).", "Our DFT code, r²SCAN DFPT permittivity and Born charges with their ground state (2 atoms, 5×5×5 k-mesh): 16 s on 4 vCPUs (Intel Xeon Platinum 8488C).", "Our DFT code, r²SCAN DFPT Γ-point phonons with their ground state (2 atoms, 5×5×5 k-mesh): 31 s on 4 vCPUs (Intel Xeon Platinum 8259CL).", "pydefect, finite-size charge corrections, 42 runs: 2 to 5 s each on 4 vCPUs, summing to 2.0 min.", "Our DFT code, HSE06 single point of the perfect supercell for the step to the valence-band top (54 atoms, 1 k-point): 71 s on 16 vCPUs (Intel Xeon).", "Our DFT code, HSE06 single point with band edges for the step to the valence-band top (2 atoms, 392 k-points): 26 s on 16 vCPUs (Intel Xeon).", "Its runs, timed or not, include those on the perfect crystal, and the semilocal search for the defect's structures."]}}